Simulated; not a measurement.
{"formula": "V2Ni3Pt4", "space_group": "C2/m", "property": "orbital make-up of the electronic states", "method": {"name": "r²SCAN, with Löwdin's projections of the states", "program": "our DFT code", "known_error": "In our tests on 61 crystals, our DFT code and VASP agreed within 0.05 eV on a centre and 1 point on a share nine times in ten, but another choice of orbitals often changes a share by 10 to 60% of itself, and typically moves a centre by 0.1 eV, or by 0.3 for an early metal's d and 0.7 for a metal's p."}, "notes": ["Our DFT code projects the states on free atoms' orbitals, made orthogonal by Löwdin's method, and our own script averages over energy, so counts and shares are approximate.", "A shell's centre is the mean energy of the middle 80% of its filled states, over all its element's atoms, and its marks are the means around their 10% and 90% points. Its count includes its share of the bonds, so a formally empty shell has one too.", "Energies are from the Fermi level, and states are counted down to −12 eV, or −17 for V 3d. A shell may have gaps between its marks, so its centre is a mean and needn't be a level. Weight in a distant band can pull a mark far out, and the centre too.", "Densities of states are of both spins, and are converged to about 5%, except beside narrow peaks and in dips. Those at the Fermi level are averaged over about 0.1 eV, so beside a steep edge they take in its tail.", "The rest of the states lies in shells that aren't named, such as most elements' outer s, or in no orbital, as between the atoms. Most metals' empty p shells aren't projected on, so their neighbours' counts and shares take in part of that weight.", "These states are calculated without spin–orbit coupling, which would split Pt 5d."], "structure": {"cell": {"a": 8.365, "b": 3.761, "c": 7.862, "beta": 107.6}, "sites": [["V", "4i", 0.3273, 0, 0.7667], ["Ni", "2a", 0, 0, 0], ["Ni", "4i", 0.3314, 0, 0.45], ["Pt", "4i", 0.0104, 0, 0.3335], ["Pt", "4i", 0.3347, 0, 0.1115]], "relaxed_in": "r²SCAN", "starting_structure": "a calculated one from the Alexandria database"}, "values": {"filled_shells": {"V 3d": {"electrons_per_atom": 3.8, "centre_eV": -2.38, "lower_mark_eV": -5.6, "upper_mark_eV": -0.3}, "Ni 3d": {"electrons_per_atom": 8.8, "centre_eV": -1.66, "lower_mark_eV": -3.9, "upper_mark_eV": -0.4}, "Pt 5d": {"electrons_per_atom": 8.9, "centre_eV": -4.14, "lower_mark_eV": -6.2, "upper_mark_eV": -1.4}}, "states_at_the_fermi_level_per_eV_per_atom": 0.84, "mean_states_per_eV_per_atom_in_ranges_from_the_fermi_level": {"−1.5 to 0 eV": 1.5, "−0.3 to 0 eV": 1.3, "0 to 0.3 eV": 0.63, "0 to 1.5 eV": 1.08}, "shares_at_the_fermi_level_percent": {"Ni 3d": 38, "V 3d": 28, "Pt 5d": 24, "the rest": 10}, "states_at_the_fermi_level_per_eV_per_atom_of_its_element": {"V 3d": 1.07, "Ni 3d": 0.94, "Pt 5d": 0.45}}, "ground_state": {"method": "r²SCAN", "program": "our DFT code", "energy_above_hull_meV_per_atom": 32, "magnetic_order": "none"}, "notes_on_the_results": {"notes": ["Within 1.5 eV of the Fermi level the density of states, per eV and atom and averaged over about 0.1 eV, is highest (1.98) at −1.15 eV. It stays above half of that from −2.83 to −0.03 eV, which reaches beyond those 1.5 eV. Within 1.5 eV of the Fermi level it is lowest (0.55) at +0.50 eV."]}, "run_times": {"this_property": ["Our DFT code, r²SCAN single point with density of states (9 atoms, 500 k-points, 3,249-point k-mesh for the density of states): 49 s on 16 vCPUs (AMD EPYC)."]}}